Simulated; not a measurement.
{"formula": "NaNiUS3", "space_group": "Cmcm", "property": "orbital make-up of the electronic states", "method": {"name": "r²SCAN, with Löwdin's projections of the states", "program": "our DFT code", "known_error": "In our tests on 61 crystals, our DFT code and VASP agreed within 0.05 eV on a centre and 1 point on a share nine times in ten, but another choice of orbitals often changes a share by 10 to 60% of itself, and typically moves a centre by 0.1 eV, or by 0.3 for an early metal's d and 0.7 for a metal's p."}, "notes": ["Our DFT code projects the states on free atoms' orbitals, made orthogonal by Löwdin's method, and our own script averages over energy, so counts and shares are approximate.", "A shell's centre is the mean energy of the middle 80% of its filled states, over all its element's atoms, and its marks are the means around their 10% and 90% points. Its count includes its share of the bonds, so a formally empty shell has one too.", "Energies are from the Fermi level, and states are counted down to −12 eV, or −17 for U 6d and S 3p. A shell may have gaps between its marks, so its centre is a mean and needn't be a level. Weight in a distant band can pull a mark far out, and the centre too.", "In reality the 5f states of U are much changed by spin–orbit coupling and by correlation, which are left out, so their figures are only a rough guide.", "Densities of states are of both spins, and are converged to about 5%, except beside narrow peaks and in dips. Those at the Fermi level are averaged over about 0.1 eV, so beside a steep edge they take in its tail.", "The rest of the states lies in shells that aren't named, such as most elements' outer s, or in no orbital, as between the atoms. Most metals' empty p shells aren't projected on, so their neighbours' counts and shares take in part of that weight.", "The d shell of U is wide enough to take in part of the neighbours' states, so its weight in the filled states and at the Fermi level can be too high.", "The remaining notes are on the crystal's structure and ground state.", "A partly filled 5f shell has several states in r²SCAN, and a calculation can end in one that is up to 0.1 eV per atom above the lowest, with another gap and another ranking of the magnetic orders.", "The ground state's moments on uranium are the spins alone, without the orbital moments that spin–orbit coupling brings. The real moments on uranium, and their order, may be quite different, or they may vanish.", "r²SCAN puts the filled 5f levels of uranium too high and the empty ones too low, which can close a gap, and then makes its magnetic order unreliable.", "Without a U, r²SCAN can turn an insulating sulfide or selenide with moments into a metal, as r²SCAN did GaV₄S₈ in our tests, though most such metals had no gap in HSE06 either.", "r²SCAN can give a metal moments that are too large, or that the real one lacks, and can choose the wrong order."], "caution": "The crystal's structure or ground state is in some doubt; see the notes after the results.", "values": {"filled_shells": {"Ni 3d": {"electrons_per_atom": 8.7, "centre_eV": -1.79, "lower_mark_eV": -4.1, "upper_mark_eV": -0.6}, "U 6d": {"electrons_per_atom": 2.6, "centre_eV": null, "lower_mark_eV": null, "upper_mark_eV": -1.2}, "U 5f": {"electrons_per_atom": 2.9, "centre_eV": -0.98, "lower_mark_eV": -3.4, "upper_mark_eV": -0.2}, "S 3p": {"electrons_per_atom": 4.6, "centre_eV": -3.72, "lower_mark_eV": -5.2, "upper_mark_eV": -1.7}}, "states_at_the_fermi_level_per_eV_per_atom": 0.29, "mean_states_per_eV_per_atom_in_ranges_from_the_fermi_level": {"−1.5 to 0 eV": 0.92, "−0.3 to 0 eV": 0.54, "0 to 0.3 eV": 0.29, "0 to 1.5 eV": 0.69}, "shares_at_the_fermi_level_percent": {"U 5f": 51, "Ni 3d": 29, "S 3p": 12, "U 6d": 6, "the rest": 3}, "states_at_the_fermi_level_per_eV_per_atom_of_its_element": {"Ni 3d": 0.51, "U 6d": 0.1, "U 5f": 0.88, "S 3p": 0.07}}, "structure": {"cell": {"a": 3.852, "b": 12.714, "c": 10.196}, "sites": [["Na", "4c", 0, 0.2505, 0.25], ["Ni", "4c", 0, 0.5247, 0.25], ["U", "4a", 0, 0, 0], ["S", "4c", 0, 0.9289, 0.25], ["S", "8f", 0, 0.3666, 0.5757]], "relaxed_in": "r²SCAN", "starting_structure": "a calculated one from the Open Quantum Materials Database"}, "ground_state": {"method": "r²SCAN", "program": "our DFT code", "energy_above_hull_meV_per_atom": 10, "magnetic_order": "ferrimagnetic", "kind_of_order_is_decided_in_this_method": false}, "notes_on_the_results": {"notes": ["Part of U 6d lies far down, among the s bands, which pull its lower mark down to −13.4 eV, and can pull its centre too, which comes out at −5.10 eV, so neither is given as a value.", "Within 1.5 eV of the Fermi level the density of states, per eV and atom and averaged over about 0.1 eV, is highest (1.86) at the upper end of that range. Within 1.5 eV of the Fermi level it is lowest (0.28) at +0.10 eV.", "The remaining notes are on the crystal's structure and ground state.", "The magnetic order is undecided, since the lowest states are too close to rank with confidence."]}, "run_times": {"this_property": ["Our DFT code, r²SCAN single point with density of states (12 atoms, 400 k-points, 2,268-point k-mesh for the density of states, spin-polarised): 98 s on 16 vCPUs (AMD EPYC)."]}}